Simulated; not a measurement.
{"formula": "Ba3Ga2Ge4O14", "space_group": "P321", "property": "electronic permittivity and Born charges", "method": {"name": "HSE06 perturbation theory, with the ions held, on the structure from r²SCAN", "program": "dft", "known_error": "In our tests of HSE06 on 19 crystals without moments, the electronic permittivity was typically 2% from the measured one, and at worst 35% too low."}, "notes": ["The indices and the reflectance, at normal incidence, hold well below the gap and above the vibrations, and the polarisability is by Clausius and Mossotti's relation. A single permittivity is a mean over directions, and the single index and the reflectance follow from the mean electronic permittivity. The principal indices are listed lowest first, and the birefringence is their spread.", "Tensors have x along a and y in the plane of a and b, and a Born tensor is that of the atom at its site's listed position, with a row for each direction of the field. An element's sites are numbered in the structure's order.", "The structure's stability wasn't tested in HSE06.", "The remaining notes are on the crystal's structure and ground state.", "The gap in r²SCAN is typically 20 to 30% too narrow, by our tests."], "caution": "Some of these results are doubtful; see the notes after them.", "structure": {"cell": {"a": 8.617, "c": 5.009}, "sites": [["Ba", "3e", 0.4278, 0, 0], ["Ga", "2d", "1/3", "2/3", 0.5015], ["Ge", "1a", 0, 0, 0], ["Ge", "3f", 0.7559, 0, 0.5], ["O", "2d", "1/3", "2/3", 0.8537], ["O", "6g", 0.0975, 0.2042, 0.7706], ["O", "6g", 0.1649, 0.7177, 0.3532]], "relaxed_in": "r²SCAN", "starting_structure": "a calculated one from the Open Quantum Materials Database"}, "values": {"electronic_permittivity": 3.27, "refractive_index": 1.81, "principal_refractive_indices": [1.808, 1.811, 1.811], "birefringence": 0.003, "reflectance_below_the_gap": 0.083, "electronic_polarisability_Å3_per_formula_unit": 33.2, "electronic_permittivity_tensor": [[3.28, 0, 0], [0, 3.28, 0], [0, 0, 3.27]], "born_charges_e": [{"site": "Ba", "mean": 2.72, "tensor": [[2.74, 0, 0], [0, 3.02, 0.04], [0, 0.03, 2.38]]}, {"site": "Ga", "mean": 2.76, "tensor": [[2.8, -0.03, 0], [0.03, 2.8, 0], [0, 0, 2.66]]}, {"site": "Ge1", "mean": 4.19, "tensor": [[3.78, 0, 0], [0, 3.78, 0], [0, 0, 5.02]]}, {"site": "Ge2", "mean": 3.45, "tensor": [[3.68, 0, 0], [0, 3.34, 0.34], [0, -0.28, 3.33]]}, {"site": "O1", "mean": -2.05, "tensor": [[-2.05, 0.01, 0], [-0.01, -2.05, 0], [0, 0, -2.05]]}, {"site": "O2", "mean": -2.01, "tensor": [[-1.79, -0.1, 0.5], [-0.11, -1.99, 0.48], [0.5, 0.35, -2.24]]}, {"site": "O3", "mean": -2.01, "tensor": [[-2.79, 0.28, 0.11], [0.27, -1.59, -0.05], [0.02, -0.07, -1.65]]}]}, "ground_state": {"method": "r²SCAN", "program": "dft", "energy_above_hull_meV_per_atom": 14, "magnetic_order": "none"}, "notes_on_the_results": {"notes": ["Those differ slightly, which adds to the error of any difference between the runs, and can by itself fail a check.", "The field's k-mesh was a little too coarse. So HSE06's response is corrected by two thirds of the change that r²SCAN shows from that mesh to a converged one, since HSE06's electronic permittivity changed by about that share in our tests. Uncorrected, the mean electronic permittivity is 3.25."]}, "run_times": {"this_property": ["HSE06 single point (23 atoms, 9 k-points): 18 s on 16 vCPUs (Intel Xeon).", "HSE06 DFPT permittivity and Born charges with their ground state (23 atoms, 9 k-points): 5.6 min on 16 vCPUs (Intel Xeon).", "r²SCAN DFPT permittivity and Born charges with their ground state (23 atoms, 9 k-points): 2.1 min on 4 vCPUs (Intel Xeon).", "r²SCAN DFPT permittivity and Born charges with their ground state (23 atoms, 36 k-points, further k-points of its own for the field's response): 21 s on 16 vCPUs (AMD EPYC).", "Together these used 1.8 vCPU-hours."]}}